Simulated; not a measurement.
{"fragment": "Hf(CH3)Cp", "formula": "HfC6H8", "abbreviations": {"Cp": "cyclopentadienyl, C5H5"}, "face": "HfSi(210)", "about": "Part of a network of reactions for the thermal atomic layer deposition of HfSi on itself. The slab was cut from the crystal at rev-vdW-DF2's lattice (a = 6.878, b = 3.778, c = 5.234 Å), and is 6.0 Å thick, with its lowest 42% of atoms held and Si outermost. In rev-vdW-DF2 it had the lowest surface energy of 39 endings of 9 low-index faces that aren't polar, each in its smallest cell, at chemical potentials midway between those of the film's equilibria with its two neighbouring solids. In rev-vdW-DF2's tests of this slab with Cl, CO and an adatom, a finer k-mesh than the energies' moved an energy of adsorption by up to 0.004 eV (0.2%), a wider cell (where the site was the same) by 0.009 eV (0.5%), and more held layers by 0.07 eV (4.1%), where the percentages are of those energies' mean size.", "method": "Plane-wave PAW DFT. rev-vdW-DF2 made the structures and vibrations, from starts that learned potentials proposed, and r²SCAN+rVV10, optB88-vdW and RPBE are single points on those structures. optB88-vdW is close kin to rev-vdW-DF2, so their agreement shows little, and RPBE has no dispersion, so it binds large fragments too weakly. A star marks what is adsorbed. Each fragment is alone in its cell on a clean face, where a film that grows is crowded and rough. Energies are electronic, with no zero-point energy unless they say so. The slab is Hf24Si24, with its lowest 20 atoms held, in a cell of 1.07 nm² by 22.5 Å, with a dipole correction. Its k-mesh is 2×2 shifted for structures and 3×3 for energies, which are extrapolated from a Gaussian smearing of 0.2 eV. Each energy had a search for lower electronic states. rev-vdW-DF2's also tested for a magnet, and the other methods have spin only where it found one. Free molecules and solids were relaxed in rev-vdW-DF2 too, in cells and meshes of their own, and each method has one cutoff for them and the slab. Atoms count as bonded within 1.22 times the sum of their covalent radii plus 0.1 Å, and hollows of different stacking aren't told apart. Wavenumbers are with the slab held still, so by the reduced mass the stretch of a bond to one of its atoms is too low, by up to about half where that atom is much the lighter.", "search": "The learned potential PET-MAD relaxed 112 starts, which were made by docking it at random sites. It then tried 96 changes to the lowest. Another learned potential relaxed 144 more starts. DFT relaxed 2 of the proposed structures.", "known_errors": ["Against 9 binding energies of H, O and small molecules on Ru, Rh and Ir, derived from measurements, the mean absolute error was 0.33 eV (29% of the mean size) in rev-vdW-DF2, 0.49 (43%) in r²SCAN+rVV10, 0.33 (29%) in optB88-vdW and 0.29 (25%) in RPBE. In rev-vdW-DF2, all of them were too strong. RPBE's error is mostly that of NH₃ and two alkanes, which it binds too weakly or not at all. In rev-vdW-DF2, 7 differences between them of over 0.2 eV (0.61 on average) were 25% off, and 100% had the right sign. So rev-vdW-DF2 missed our pass mark (0.2 eV and 25%, with differences under 50% off and 85% right in sign). Trends between faces are barely tested. No measured case had a halogen, a precursor or a large ligand, or was on Mo or a compound.", "In all 26 whole reactions that were checked against tabulated enthalpies (of metal halides, carbonyls and RuO₄), all four methods put the way from the gaseous precursor to the film too far uphill, by a mean 1.6 to 1.9 eV a molecule (47% to 57% of the mean size). Their spread doesn't show this error, and how it's shared among the steps is unknown.", "A random 75 early fragments were searched again, about three times as hard and from another seed. In rev-vdW-DF2 that found a state over 0.1 eV lower (3% of a mean formation energy) in 6 of them, by at most 0.8 eV. The larger ones among them had had about 50 to 65 starts on PET-MAD, where later ones have 112."], "first_starts_that_became_something_else_on_PET-MAD": {"HfH(cyclo[CCHCHCHCH])(CH3)*": 1}, "formation_energy_eV": {"reaction": "Hf(solid) + 6 CH4(g) → Hf(CH3)(Cp)* + 8 H2(g)", "rev-vdW-DF2": 3.88, "r²SCAN+rVV10": 4.4, "optB88-vdW": 3.86, "RPBE": 5.69, "range": "1.83 eV, 41% of their mean size (0.54 eV without RPBE)", "signs": "agree"}, "in_rev-vdW-DF2": {"bonded": "Hf to 3 Hf and 2 Si; C to 1 Hf (×2); H to 1 Hf", "bonds_to_the_slab_Å": {"Hf1–Si(s)": [2.57, 2.81], "Hf1–Hf(s)": [3.07, 3.31, 3.38], "C2–Hf(s)": [2.5], "H3–Hf(s)": [2.25], "C12–Hf(s)": [2.83]}, "own_bonds_Å": {"Hf1–C2": 2.32, "Hf1–C6": 2.5, "Hf1–C8": 2.51, "C6–C8": 1.43, "Hf1–C10": 2.52, "C8–C10": 1.41, "Hf1–C12": 2.49, "C10–C12": 1.43, "Hf1–C14": 2.5, "C6–C14": 1.42, "C12–C14": 1.43}, "bader_charge_e": 0.27, "bader_charges_e": {"Hf1": 1.5, "C2": -0.58, "C6": -0.15, "C8": -0.15, "C10": -0.14, "C12": -0.26, "C14": -0.15}, "work_function_eV": {"clean": 4.4, "with_it": 3.68}, "d_band_centre_of_the_bonded_atoms_when_clean_eV": 1.4, "largest_move_of_a_slab_atom_Å": 0.33, "wavenumbers_cm-1": "47 63 68 90 109 128 140 261 270 275 287 309 379 521 593 594 602 772 778 812 824 836 873 925 946 995 1032 1049 1103 1221 1228 1316 1331 1351 1393 1402 1412 2707 2880 2889 2966 3125 3132 3139 3147", "poses_and_their_eV_above_it_on_the_structures_mesh": [["Hf to 3 Hf and 2 Si; C to 1 Hf (×2); H to 1 Hf", 0.0], ["Hf to 3 Hf and 2 Si; C to 1 Hf (×2); H to 1 Hf", 0.1]], "structure_Å": "Hf1 0.00 0.00 1.51; C2 1.34 -1.78 2.17; H3 1.79 -2.73 1.77; H4 2.14 -1.35 2.79; H5 0.55 -2.17 2.84; C6 0.23 0.74 3.88; H7 1.01 0.29 4.49; C8 -1.11 0.25 3.75; H9 -1.52 -0.63 4.23; C10 -1.81 1.11 2.87; H11 -2.85 1.03 2.57; C12 -0.90 2.13 2.43; H13 -1.19 3.08 1.95; C14 0.35 1.90 3.08; H15 1.24 2.52 2.97; Si(s) -0.33 0.06 -1.04; Hf(s) 2.07 1.28 -0.84; Hf(s) -0.86 2.58 -0.36; Hf(s) 1.49 -1.97 -0.32; Si(s) -1.29 -2.03 0.05"}, "run_times": ["a search for a fragment's poses with the learned potential PET-MAD (63 atoms): 657 s on 16 vCPUs (AMD EPYC).", "relaxations with a learned potential, and not DFT (63 atoms): 39 s on one shared H100.", "rev-vdW-DF2 relaxation of a slab, 3 runs (48 to 63 atoms): 69 to 673 s each on 16 vCPUs (Intel Xeon).", "rev-vdW-DF2 single point on a slab, with a search for lower electronic states, 3 runs (48 to 63 atoms): 25 to 248 s each on 16 vCPUs (AMD EPYC, Intel Xeon).", "r²SCAN+rVV10 single point on a slab, with a search for lower electronic states, 2 runs (48 to 63 atoms): 90 to 95 s each on 16 vCPUs (AMD EPYC).", "optB88-vdW single point on a slab, with a search for lower electronic states, 2 runs (48 to 63 atoms): 33 to 50 s each on 16 vCPUs (AMD EPYC).", "RPBE single point on a slab, with a search for lower electronic states, 2 runs (48 to 63 atoms): 24 to 40 s each on 16 vCPUs (AMD EPYC).", "rev-vdW-DF2 force constants of an adsorbate by finite differences in the DFT code, 3 runs (63 atoms): 410 to 501 s each on 16 vCPUs (AMD EPYC, Intel Xeon)."]}